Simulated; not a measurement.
{"formula": "Ba2TiNbO6", "space_group": "Fm-3m", "property": "electric field gradients and quadrupole couplings", "method": {"name": "r²SCAN+U (U = 1.4 eV on Ti)", "program": "dft", "known_error": "In our tests on 74 crystals, none a known magnet or with a U, 83 quadrupole couplings lay typically 10% from the measured ones, but small ones can be far off, and in four salts with nearly degenerate d orbitals Fe's Mössbauer splittings were mostly 1.6 to 3 times too large."}, "notes": ["The gradients are for atoms at rest. Vzz is the tensor's principal value of largest size. A coupling is the size of eQVzz/h, for the isotope's tabulated quadrupole moment Q (Stone, IAEA, INDC(NDS)-0833, 2021).", "The remaining notes are on the crystal's structure and ground state.", "r²SCAN+U can choose the wrong magnetic order, or give one to a crystal that really has none."], "caution": "Some of these results are doubtful; see the notes after them.", "values": {"sites": {"Ba": {"Vzz_1e21_V_per_m2": 0.0}, "Ti": {"Vzz_1e21_V_per_m2": 0.0}, "Nb": {"Vzz_1e21_V_per_m2": 0.0}, "O": {"Vzz_1e21_V_per_m2": 1.53, "asymmetry": 0.0, "Vzz_axis": "along ⟨100⟩ (along its bonds to Nb and Ti)", "isotope": "17O", "quadrupole_coupling_size_MHz": 0.946, "highest_NQR_line_MHz": 0.284}}}, "structure": {"cell": {"a": 8.102}, "sites": [["Ba", "8c", 0.25, 0.25, 0.25], ["Ti", "4a", 0, 0, 0], ["Nb", "4b", 0.5, 0.5, 0.5], ["O", "24e", 0.2493, 0, 0]], "relaxed_in": "r²SCAN+U (U = 1.4 eV on Ti)", "starting_structure": "a calculated one from the Alexandria database"}, "ground_state": {"method": "r²SCAN+U", "program": "dft", "energy_above_hull_meV_per_atom": 0, "magnetic_order": "ferromagnetic"}, "notes_on_the_results": {"notes": ["The run for the nuclei lost most of the crystal's weak moments, so its values aren't those of the magnetic state.", "Among the atoms of O, Vzz lies along 3 different directions.", "By Löwdin's projections, O's p orbital along the axis of Vzz holds 1.63 electrons, and the two across it 1.67 each on average. These counts move charge from anions to cations, so they compare only between sites with like neighbours, and to about 0.03 electron. In our tests an imbalance of under 0.2 electron followed the gradient poorly.", "The remaining notes are on the crystal's structure and ground state.", "Relaxing the crystal in its magnetic order failed or led to another order, so its structure is not its own minimum.", "The electrons with a U may settle in several states, and this is the lowest that a search found in this cell.", "The crystal comes out as a metal with its U, which suits insulators: a U favours moments, and an order of charges or orbitals that would open a gap can be missed."]}, "run_times": {"this_property": ["r²SCAN+U single point with electric field gradients (10 atoms, 14×14×14 k-mesh, spin-polarised): 26 s on 16 vCPUs (AMD EPYC).", "r²SCAN+U single point with electric field gradients (10 atoms, 11×11×11 k-mesh, spin-polarised): 40 s on 4 vCPUs (AMD EPYC).", "r²SCAN+U single point (10 atoms, 9×9×9 k-mesh, spin-polarised): 28 s on 4 vCPUs (AMD EPYC).", "Together these used 11 vCPU-minutes."]}}